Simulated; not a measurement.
{"fragment": "Al(N(CH3)2)3", "formula": "AlC6H18N3", "covered_by": "Me-amd*, 4 in the cell, or 2.4 a nm²", "abbreviations": {"Me-amd": "N,N'-dimethylacetamidinate, C4H9N2"}, "face": "NiAl(110)", "about": "Part of a network of reactions for the thermal atomic layer deposition of NiAl on itself. The slab was cut from the crystal at rev-vdW-DF2's lattice (a = 2.881 Å), and is 6.2 Å thick, with its lowest 50% of atoms held and Al and Ni outermost. In rev-vdW-DF2 it had the lowest surface energy of 8 endings of 5 low-index faces that aren't polar, each in its smallest cell, at chemical potentials midway between those of the film's equilibria with its two neighbouring solids. In rev-vdW-DF2's tests of this slab with Cl, CO and an adatom, a finer k-mesh than the energies' moved an energy of adsorption by up to 0.02 eV (1.2%), a wider cell (where the site was the same) by 0.01 eV (1.1%), and more held layers by 0.04 eV (2.9%), where the percentages are of those energies' mean size.", "method": "Plane-wave PAW DFT in our DFT code. rev-vdW-DF2 made the structures and vibrations, from starts that learned potentials proposed, and r²SCAN+rVV10, optB88-vdW and RPBE are single points on those structures. optB88-vdW is close kin to rev-vdW-DF2, so their agreement shows little. RPBE has no dispersion, so it binds large fragments too weakly, to the slab and to each other. A star marks what is adsorbed. Energies are electronic, with no zero-point energy unless they say so. PET-MAD ran with D3 dispersion. The slab is Al56Ni56, with its lowest 56 atoms held, in a cell of 1.64 nm² by 27.5 Å, with a dipole correction. Its k-mesh is 2×2 shifted for structures and 3×3 for energies, which are extrapolated from a Gaussian smearing of 0.2 eV. Each energy had a search for lower electronic states. rev-vdW-DF2's also tested for a magnet, and the other methods have spin only where it found one. In a bond or a structure the slab's atoms are marked (s) and the layer's (l), and z is from the slab's highest atom under the layer alone. Atoms count as bonded within 1.22 times the sum of their covalent radii plus 0.1 Å, and hollows of different stacking aren't told apart. Wavenumbers are with the slab held still, so by the reduced mass the stretch of a bond to one of its atoms is too low, by up to about half where that atom is much the lighter. The layer is held still too, so the stretch of a heavy atom's bond to one of its light atoms can be several times too low. The layer's copies are spectators, and whatever the equation names is added to them. Every structure has that same count, which stay whole on the slab but are arranged anew, and its energy is taken against the layer alone, as its own search arranged it, which needn't be the lowest way. What is added can squeeze the spectators into the rest of a small cell, which can cost more than on a wide face at this coverage. Only a metal atom that is added, bare or in a complex, may bond to spectators, and not if one of its ligands is their like. Any other bond to one counts as another species, and so as another step. Whether such a layer would form, or last at a process's temperature, isn't tested here.", "the_layer_alone_in_rev-vdW-DF2": {"copies_by_their_bonds": {"N to 1 Al (×2)": 4}}, "known_errors": ["Against 9 binding energies of H, O and small molecules on Ru, Rh and Ir, derived from measurements, the mean absolute error was 0.33 eV (29% of the mean size) in rev-vdW-DF2, 0.49 (43%) in r²SCAN+rVV10, 0.33 (29%) in optB88-vdW and 0.29 (25%) in RPBE. In rev-vdW-DF2, all of them were too strong. RPBE's error is mostly that of NH₃ and two alkanes, which it binds too weakly or not at all. In rev-vdW-DF2, 7 differences between them of over 0.2 eV (0.61 on average) were 25% off, and 100% had the right sign. So rev-vdW-DF2 missed our pass mark (0.2 eV and 25%, with differences under 50% off and 85% right in sign). Trends between faces are barely tested. No measured case had a halogen, a precursor or a large ligand, or was on Mo or a compound.", "In all 26 whole reactions that were checked against tabulated enthalpies (of metal halides, carbonyls and RuO₄), all four methods put the way from the gaseous precursor to the film too far uphill, by a mean 1.6 to 1.9 eV a molecule (47% to 57% of the mean size). Their spread doesn't show this error, and how it's shared among the steps is unknown.", "That check is of clean faces. Among spectators only two values were checked, water's binding among O on Ru and CO's barrier to burning among O on Rh (with 0.44 of a layer, against the measured 0.5), and the mean absolute error was 0.18 eV (20% of the mean size) in rev-vdW-DF2, 0.33 (37%) in r²SCAN+rVV10, 0.18 (21%) in optB88-vdW and 0.27 (30%) in RPBE. These are too few for a pass.", "A lower arrangement may exist. A fragment that is no step's reactant has seldom had such a start.", "Of 161 random states and tops on covered faces, a search twice as long from another seed found one lower by over 0.1 eV for 29 (18%), by 1.12 eV at most, and only a higher one for 25. It found one for 1 of the 2 that had none.", "In 14 random cases with no spin in the narrower cells, VASP's r²SCAN+rVV10 gave the saddles' heights over their two ends within 0.008 eV of this program's on average (1.0% of their mean size), and 0.04 eV at worst."], "search": "The learned potential PET-MAD relaxed 56 starts, and then 32 changes to the lowest. The starts brought the free molecule down onto the layer or into a hole in it, or took its poses from the clean face, so a lower form may lie behind a barrier. Some were set aside, as two spectators came within bonding distance (1 start). Another learned potential relaxed the lowest again. DFT relaxed 6 of the proposed structures. The given state is from one that was taken from the path of a step.", "reaction": "Al(N(CH3)2)3(g) → Al(N(CH3)2)3*", "its_energy_eV": {"covered": {"rev-vdW-DF2": -1.41, "r²SCAN+rVV10": -1.86, "optB88-vdW": -1.54, "RPBE": 2.55, "range": "4.41 eV, 240% of their mean size (0.45 eV without RPBE)", "signs": "differ, but only by RPBE's"}, "clean": {"rev-vdW-DF2": -2.57, "r²SCAN+rVV10": -2.76, "optB88-vdW": -2.69, "RPBE": -0.75}}, "rise_from_the_clean_face_eV": {"rev-vdW-DF2": 1.16, "r²SCAN+rVV10": 0.9, "optB88-vdW": 1.15, "RPBE": 3.3, "range": "2.40 eV, 147% of their mean size (0.26 eV without RPBE)", "signs": "agree"}, "in_rev-vdW-DF2": {"bonded": "Al to 2 Al and 1 Ni; N to 1 Al (×2)", "bonded_on_the_clean_face": "Al to 2 Al and 1 Ni; N to 1 Al (×2)", "bonds_to_the_slab_Å": {"Al1–Ni(s)": [2.4], "Al1–Al(s)": [2.9, 2.94], "N6–Al(s)": [2.05], "N15–Al(s)": [2.08]}, "own_bonds_Å": {"Al1–N6": 1.99, "C2–N6": 1.47, "N6–C7": 1.48, "Al1–N15": 1.98, "C11–N15": 1.47, "N15–C16": 1.47, "Al1–N24": 1.85, "C20–N24": 1.45, "N24–C25": 1.43}, "bader_charge_e": -0.38, "bader_charges_e": {"Al1": 2.24, "C2": 0.29, "N6": -1.46, "C7": 0.29, "C11": 0.3, "N15": -1.47, "C16": 0.29, "C20": 0.35, "N24": -1.35, "C25": 0.36}, "work_function_eV": {"the_layer_alone": 2.75, "with_it": 2.88}, "to_the_nearest_spectators_Å": ["H28–H(l) 2.00", "H5–H(l) 2.01", "H19–C(l) 2.45"], "structure_Å": "Al1 0.00 0.00 1.95; C2 2.80 -0.02 2.79; H3 2.99 0.89 2.21; H4 2.49 0.26 3.82; H5 3.75 -0.57 2.88; N6 1.79 -0.85 2.13; C7 1.72 -2.14 2.86; H8 2.69 -2.66 2.78; H9 0.96 -2.80 2.41; H10 1.47 -1.98 3.92; C11 0.95 2.80 2.69; H12 1.09 2.62 3.78; H13 0.69 3.87 2.56; H14 1.90 2.62 2.17; N15 -0.12 1.97 2.14; C16 -1.38 2.37 2.79; H17 -1.64 3.39 2.48; H18 -1.29 2.33 3.89; H19 -2.18 1.68 2.49; C20 -0.47 -0.04 4.78; H21 0.11 0.88 4.70; H22 -1.34 0.17 5.45; H23 0.16 -0.78 5.34; N24 -0.89 -0.54 3.49; C25 -1.52 -1.82 3.63; H26 -2.41 -1.78 4.30; H27 -1.85 -2.19 2.65; H28 -0.84 -2.58 4.08; Al(s) 1.98 -1.16 0.11; Al(s) -0.34 2.18 0.08; Ni(s) -0.38 -0.35 -0.39; H(l) -1.84 -4.23 3.55; H(l) 5.06 -1.88 2.09; C(l) -4.54 2.35 2.38"}, "run_times": ["a search for a fragment's layers with the learned potential PET-MAD (232 atoms): 5,653 s on 16 vCPUs (AMD EPYC).", "anneals by molecular dynamics, and relaxations with a learned potential, and not DFT (172 atoms): 41 s on one shared H100.", "relaxations with a learned potential, and not DFT, 2 runs (172 to 200 atoms): 1 to 2 s each on one shared H100.", "rev-vdW-DF2 relaxation of a slab in our DFT code, 10 runs (172 to 200 atoms): 333 to 1,176 s each on 16 vCPUs (AMD EPYC, Intel Xeon).", "rev-vdW-DF2 single point on a slab in our DFT code, with a search for lower electronic states, 5 runs (172 to 200 atoms): 53 to 1,382 s each on 16 vCPUs (AMD EPYC, Intel Xeon).", "a search for a fragment's poses with the learned potential PET-MAD (140 atoms): 2,565 s on 16 vCPUs (AMD EPYC).", "a search for a fragment's poses among spectators with the learned potential PET-MAD (200 atoms): 3,682 s on 16 vCPUs (Intel Xeon).", "r²SCAN+rVV10 single point on a slab in our DFT code, with a search for lower electronic states, 4 runs (172 to 200 atoms): 332 to 755 s each on 16 vCPUs (AMD EPYC, Intel Xeon).", "optB88-vdW single point on a slab in our DFT code, with a search for lower electronic states, 4 runs (172 to 200 atoms): 90 to 326 s each on 16 vCPUs (AMD EPYC, Intel Xeon).", "RPBE single point on a slab in our DFT code, with a search for lower electronic states, 4 runs (172 to 200 atoms): 140 to 355 s each on 16 vCPUs (AMD EPYC, Intel Xeon).", "rev-vdW-DF2 force constants of an adsorbate by finite differences in our DFT code, 5 runs (200 atoms): 908 to 1,690 s each on 16 vCPUs (AMD EPYC, Intel Xeon).", "rev-vdW-DF2 relaxation with a molecule's height held in our DFT code, with the learned potential PET-MAD choosing the steps, 2 runs (200 atoms): 502 to 513 s each on 16 vCPUs (AMD EPYC).", "a run of our DFT code that needed more memory, 2 runs (172 to 200 atoms): 272 to 597 s each on 16 vCPUs (AMD EPYC, Intel Xeon).", "rev-vdW-DF2 single point on a slab in our DFT code, with a search for lower electronic states, 2 runs (172 to 200 atoms): 278 to 322 s each on 32 vCPUs (AMD EPYC)."]}